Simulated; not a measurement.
{"material": "amorphous SiO₂/largely crystalline HfO₂ with an oxide layer of 75% Ta and 25% Mo", "family": "dipole layers between amorphous silica and largely crystalline hafnia", "design": {"dopant": "Mo", "codopant": "Ta", "share": 75}, "added_cations_1e14_per_cm2": {"Mo": 1.81, "Ta": 5.44}, "method": "Learned potentials made this structure. NEP89 quenched the two films, and PET-MAD relaxed them, and then, with every mass set to 25 u, melted the middle of the stack at 5000 K, held it at 3200 K for 4.5 ps, cooled it to 1400 K in 9 ps and then to 100 K, and relaxed it. r²SCAN at 500 eV (PAW, Γ point, dipole correction) then relaxed it for up to 12 steps, towards 0.12 eV/Å. Atoms tagged 0 stayed where the potentials put them, and those tagged 2 moved as one body. The undoped stacks' and crystalline oxides' values were calculated beforehand in the DFT code, with the same PAW files. A threshold shift is the vacuum step of a blank, which is the same stack with a layer of HfO₂, less this stack's.", "check_against_measurements": "This method missed its check: for six elements, differences between mean shifts were 0.32 V off, where 0.25 was allowed and predicting no change gives 0.44. That supports a large change's direction, and not its size. The other quantities are unchecked. No measured shift was compared for Mo.", "limits": "There is no silicon channel, gate metal or fixed charge, and the layer was put at the interface by hand. The potentials have no explicit long-range electrostatics. PET-MAD's energies favour large dipoles more than r²SCAN's do, so it probably exaggerates differences between layers. The slab's free faces can set its gap. The melt's height is fixed by an assumed volume for each oxide, which the added thickness mostly repeats.", "note": "This is one small glass. Its step scatters from glass to glass by 0.6 to 1.2 V, depending on the layer, so only the mean of many is a prediction. A state's shares are as the DFT code divides it among the atoms, and another division would give other shares.", "zero_of_the_shifts": "The blank only adds HfO₂ to HfO₂, which should shift nothing, yet its vacuum step lies 0.26 ± 0.05 V from that of the stack with no layer, for an unknown cause. So the zero of these shifts is unsure by about that much, and those from the blank were mostly more negative than the measured ones.", "threshold_shift_of_all_cells_V": {"mean": -0.332, "standard_error": 0.071, "cells": 123, "mean_from_the_stack_with_no_layer": -0.061}, "r2SCAN": {"vacuum_step_hafnia_less_silica_eV": -1.254, "slab_gap_eV": 2.995, "highest_filled_state_shares": {"Si": 0.03, "O": 0.96, "Hf": 0.01, "Mo": 0.01, "Ta": 0.0}, "lowest_empty_state_shares": {"Si": 0.02, "O": 0.38, "Hf": 0.02, "Mo": 0.57, "Ta": 0.01}, "threshold_shift_V": 0.013, "largest_force_left_eV_per_angstrom": 0.12, "dopants": {"Mo": {"effective_coordination_number": 4.27, "oxygen_bond_angstrom": 1.811, "share_of_its_oxygens_on_Si": 0.6, "share_of_its_oxygens_on_Hf": 0.3}, "Ta": {"effective_coordination_number": 5.01, "oxygen_bond_angstrom": 1.956, "share_of_its_oxygens_on_Si": 0.15, "share_of_its_oxygens_on_Hf": 0.78}}, "Si_O_Si_bridges": 41, "oxygens_on_one_Si": 14, "O_O_bonds": 0}, "structure_from_the_learned_potentials": {"cell_angstrom": [10.5, 10.5, 30.0], "elements": "Si Si O O O O Si Si O Si Si Si O O Si O O O O O Si Si Si O Si Si O O Si Si O Si O O O O O Si Si O O O O O O O O O O O Si O Si O O O Si O O O Si O O O O O O O O Si Si O O O O O Hf Hf Hf O O O Hf O O O O O Hf O Hf O Hf O O O O Hf O O Hf O Hf Hf Hf O O Hf Hf O Hf O O O O O Hf O O O O O Hf Hf Hf O Hf O Hf O O O O O O Hf O O O O O Hf O Hf O O Mo O O O O Mo Ta Ta Ta O Ta O O O O O O O O O Ta O O O O Ta O", "tags": "11101110100010000010101010011111000100001110011001001010010111100110010111211111121212222121212112221222111211222212111221212112221111222222112111111111111111111111111111111", "positions_angstrom": [[3.481, 0.992, 11.901], [8.044, 1.078, 9.159], [1.212, 6.101, 9.743], [2.651, 1.291, 7.195], [4.997, 1.191, 12.483], [0.72, 1.485, 10.498], [5.745, 1.189, 13.92], [8.625, 1.405, 6.086], [0.878, 9.165, 17.157], [2.862, 2.906, 7.126], [1.826, 6.92, 8.478], [10.411, 3.842, 6.036], [4.879, 8.442, 10.493], [6.499, 3.457, 7.359], [7.624, 4.631, 7.403], [4.256, 3.054, 6.204], [7.015, 5.874, 6.579], [8.949, 10.359, 5.663], [6.934, 0.105, 13.94], [7.37, 8.236, 5.537], [10.362, 0.184, 10.983], [3.783, 0.12, 7.233], [3.234, 3.445, 10.205], [3.461, 9.398, 6.202], [7.303, 9.045, 13.934], [7.291, 8.768, 8.744], [8.755, 1.414, 7.729], [5.262, 4.602, 13.479], [0.446, 3.008, 11.104], [7.982, 3.846, 10.194], [5.198, 9.373, 17.196], [6.194, 7.822, 11.205], [2.096, 7.242, 5.332], [6.136, 8.044, 7.854], [7.091, 1.838, 5.6], [2.104, 4.838, 16.869], [9.135, 4.276, 6.949], [0.604, 6.722, 5.82], [6.324, 7.329, 6.39], [3.176, 3.6, 8.584], [0.337, 2.903, 12.702], [2.372, 1.307, 13.04], [7.363, 2.425, 9.691], [7.843, 4.937, 8.967], [9.776, 2.42, 5.454], [7.401, 7.951, 10.118], [2.227, 8.199, 9.561], [1.421, 3.504, 6.619], [3.222, 7.095, 7.655], [9.563, 3.634, 10.516], [3.409, 7.758, 6.177], [8.639, 8.682, 7.785], [5.607, 4.803, 11.888], [4.869, 7.239, 5.668], [6.775, 8.518, 12.523], [10.0, 7.893, 5.555], [8.78, 8.806, 6.136], [3.086, 10.026, 11.311], [7.026, 10.352, 8.992], [7.064, 4.197, 11.482], [1.122, 3.592, 16.583], [5.753, 6.365, 11.627], [1.772, 3.849, 10.757], [5.224, 0.85, 7.008], [3.758, 9.966, 8.694], [9.51, 1.893, 14.521], [4.408, 4.307, 10.906], [0.204, 5.249, 5.199], [0.657, 6.54, 7.437], [3.506, 9.138, 10.027], [5.748, 2.313, 6.487], [8.935, 0.501, 10.358], [10.149, 4.001, 16.009], [3.757, 2.346, 20.979], [7.871, 2.484, 24.795], [2.28, 4.303, 19.791], [8.159, 2.236, 15.956], [2.102, 5.927, 18.577], [4.716, 7.837, 20.676], [6.742, 0.994, 16.637], [1.032, 9.426, 21.257], [2.621, 5.989, 24.789], [4.217, 4.201, 20.701], [10.313, 2.487, 24.738], [3.509, 1.908, 10.571], [7.873, 5.983, 24.79], [2.614, 9.488, 24.793], [10.266, 7.74, 22.782], [9.017, 7.736, 24.368], [7.38, 6.139, 17.765], [6.43, 9.484, 23.268], [7.115, 0.768, 19.349], [9.018, 0.733, 24.37], [10.383, 0.248, 12.606], [7.544, 4.231, 22.979], [6.165, 9.465, 21.048], [3.264, 7.493, 17.736], [3.765, 0.735, 24.368], [5.017, 0.734, 22.784], [7.546, 0.732, 22.982], [9.568, 9.055, 16.192], [5.017, 7.733, 22.781], [3.765, 7.737, 24.365], [3.767, 4.236, 24.37], [0.983, 0.862, 17.034], [9.304, 9.699, 20.139], [1.855, 7.369, 12.351], [1.181, 5.989, 23.262], [7.536, 9.273, 19.42], [8.462, 4.554, 20.144], [6.431, 5.983, 23.267], [7.545, 7.736, 22.98], [5.017, 4.235, 22.785], [10.268, 0.735, 22.782], [1.553, 2.356, 15.556], [10.314, 5.988, 24.735], [9.168, 5.389, 17.013], [6.005, 7.671, 19.084], [1.051, 2.454, 21.191], [2.295, 7.74, 22.974], [2.296, 0.739, 22.977], [3.714, 9.459, 19.896], [6.43, 2.481, 23.268], [0.217, 0.689, 20.607], [1.178, 9.489, 23.263], [9.301, 2.211, 20.186], [4.978, 0.882, 20.531], [10.309, 9.489, 24.738], [1.182, 2.488, 23.265], [2.62, 2.488, 24.794], [5.904, 4.265, 19.454], [0.695, 10.49, 15.042], [3.652, 6.25, 20.172], [0.64, 5.967, 21.149], [5.056, 9.484, 24.736], [9.018, 4.233, 24.366], [5.062, 2.484, 24.742], [5.063, 5.988, 24.741], [7.866, 9.485, 24.801], [2.296, 4.238, 22.979], [1.28, 7.754, 19.243], [0.217, 4.112, 20.382], [10.268, 4.234, 22.78], [10.372, 7.837, 20.672], [7.834, 8.758, 17.436], [0.164, 9.144, 10.65], [0.616, 1.379, 13.862], [0.854, 2.686, 17.927], [8.445, 7.322, 20.073], [9.727, 7.056, 16.321], [4.567, 0.8, 14.962], [0.705, 7.371, 11.116], [4.907, 0.93, 16.852], [6.098, 7.761, 16.887], [2.497, 9.108, 18.276], [4.725, 1.48, 18.666], [7.164, 5.836, 19.648], [6.363, 2.381, 21.14], [6.094, 6.18, 21.196], [1.314, 0.274, 19.034], [5.348, 6.059, 16.175], [2.989, 0.11, 17.1], [8.069, 3.117, 17.837], [9.444, 0.628, 16.835], [4.902, 3.064, 16.375], [7.582, 4.39, 15.716], [5.734, 4.352, 15.336], [6.519, 8.204, 15.123], [0.028, 5.293, 18.594], [6.579, 2.511, 14.427], [8.843, 8.938, 14.357], [7.585, 2.622, 19.579], [9.819, 6.631, 11.733]]}, "structure_after_r2SCAN": {"cell_angstrom": [10.5, 10.5, 30.0], "elements": "Si Si O O O O Si Si O Si Si Si O O Si O O O O O Si Si Si O Si Si O O Si Si O Si O O O O O Si Si O O O O O O O O O O O Si O Si O O O Si O O O Si O O O O O O O O Si Si O O O O O Hf Hf Hf O O O Hf O O O O O Hf O Hf O Hf O O O O Hf O O Hf O Hf Hf Hf O O Hf Hf O Hf O O O O O Hf O O O O O Hf Hf Hf O Hf O Hf O O O O O O Hf O O O O O Hf O Hf O O Mo O O O O Mo Ta Ta Ta O Ta O O O O O O O O O Ta O O O O Ta O", "tags": "11101110100010000010101010011111000100001110011001001010010111100110010111211111121212222121212112221222111211222212111221212112221111222222112111111111111111111111111111111", "positions_angstrom": [[3.374, 0.964, 11.908], [8.039, 1.08, 9.152], [1.238, 6.09, 9.748], [2.651, 1.291, 7.195], [4.897, 1.01, 12.518], [0.712, 1.493, 10.548], [5.546, 1.012, 13.99], [8.625, 1.405, 6.086], [0.578, 9.024, 17.07], [2.862, 2.906, 7.126], [1.826, 6.92, 8.478], [10.411, 3.842, 6.036], [4.804, 8.401, 10.513], [6.499, 3.457, 7.359], [7.624, 4.631, 7.403], [4.256, 3.054, 6.204], [7.015, 5.874, 6.579], [8.949, 10.359, 5.663], [6.768, -0.034, 14.157], [7.37, 8.236, 5.537], [10.346, 0.18, 10.99], [3.783, 0.12, 7.233], [3.215, 3.446, 10.209], [3.461, 9.398, 6.202], [7.196, 8.926, 13.998], [7.291, 8.768, 8.744], [8.755, 1.414, 7.729], [5.18, 4.517, 13.443], [0.42, 3.021, 11.149], [7.971, 3.843, 10.191], [4.934, 9.187, 17.095], [6.144, 7.822, 11.215], [2.096, 7.242, 5.332], [6.136, 8.044, 7.854], [7.091, 1.838, 5.6], [1.745, 4.777, 17.01], [9.135, 4.276, 6.949], [0.604, 6.722, 5.82], [6.324, 7.329, 6.39], [3.176, 3.6, 8.584], [0.265, 2.964, 12.745], [2.266, 1.318, 13.018], [7.354, 2.422, 9.686], [7.843, 4.937, 8.967], [9.776, 2.42, 5.454], [7.354, 7.96, 10.131], [2.185, 8.214, 9.527], [1.421, 3.504, 6.619], [3.222, 7.095, 7.655], [9.549, 3.636, 10.518], [3.409, 7.758, 6.177], [8.639, 8.682, 7.785], [5.578, 4.79, 11.876], [4.869, 7.239, 5.668], [6.698, 8.552, 12.532], [10.0, 7.893, 5.555], [8.78, 8.806, 6.136], [2.98, 10.019, 11.271], [7.026, 10.352, 8.992], [7.035, 4.182, 11.472], [0.836, 3.491, 16.677], [5.766, 6.36, 11.681], [1.758, 3.84, 10.781], [5.224, 0.85, 7.008], [3.758, 9.966, 8.694], [9.342, 1.802, 14.533], [4.385, 4.351, 10.865], [0.204, 5.249, 5.199], [0.657, 6.54, 7.437], [3.463, 9.137, 10.014], [5.748, 2.313, 6.487], [8.942, 0.493, 10.325], [9.824, 3.811, 16.128], [3.31, 2.144, 21.01], [7.402, 2.324, 24.86], [1.852, 4.131, 19.902], [7.929, 2.045, 15.977], [1.684, 5.798, 18.737], [4.308, 7.676, 20.716], [6.454, 0.849, 16.732], [0.61, 9.27, 21.321], [2.152, 5.829, 24.854], [3.78, 3.991, 20.76], [9.844, 2.327, 24.803], [3.514, 1.923, 10.61], [7.404, 5.823, 24.855], [2.146, 9.328, 24.858], [9.798, 7.58, 22.846], [8.549, 7.576, 24.433], [7.018, 5.98, 17.833], [5.962, 9.324, 23.333], [6.738, 0.573, 19.466], [8.55, 0.573, 24.435], [10.255, 0.263, 12.605], [7.075, 4.07, 23.043], [5.738, 9.287, 21.131], [2.883, 7.35, 17.917], [3.296, 0.575, 24.433], [4.548, 0.574, 22.848], [7.077, 0.572, 23.047], [9.22, 8.828, 16.334], [4.548, 7.573, 22.846], [3.296, 7.577, 24.43], [3.298, 4.076, 24.434], [0.743, 0.749, 16.992], [8.898, 9.533, 20.208], [1.851, 7.35, 12.352], [0.712, 5.829, 23.327], [7.131, 9.08, 19.522], [8.023, 4.379, 20.215], [5.962, 5.823, 23.332], [7.076, 7.575, 23.045], [4.548, 4.074, 22.85], [9.799, 0.575, 22.847], [1.373, 2.356, 15.615], [9.845, 5.828, 24.8], [8.796, 5.175, 17.106], [5.602, 7.504, 19.118], [0.61, 2.284, 21.259], [1.826, 7.579, 23.039], [1.827, 0.578, 23.041], [3.325, 9.339, 19.966], [5.961, 2.321, 23.333], [-0.193, 0.524, 20.638], [0.71, 9.328, 23.328], [8.88, 2.045, 20.228], [4.556, 0.705, 20.573], [9.84, 9.328, 24.802], [0.713, 2.327, 23.33], [2.151, 2.328, 24.859], [5.483, 4.127, 19.489], [0.783, 10.529, 15.002], [3.228, 6.076, 20.29], [0.229, 5.822, 21.208], [4.587, 9.324, 24.8], [8.549, 4.072, 24.43], [4.593, 2.324, 24.807], [4.595, 5.828, 24.806], [7.397, 9.324, 24.866], [1.827, 4.077, 23.043], [0.781, 7.628, 19.259], [-0.228, 3.948, 20.473], [9.799, 4.073, 22.844], [9.931, 7.686, 20.747], [7.534, 8.604, 17.56], [0.173, 9.139, 10.677], [0.474, 1.383, 13.871], [0.584, 2.516, 17.973], [8.02, 7.159, 20.178], [9.361, 6.847, 16.433], [4.329, 0.629, 14.989], [0.704, 7.356, 11.122], [4.621, 0.814, 16.876], [5.831, 7.585, 16.871], [2.077, 8.967, 18.353], [4.442, 1.363, 18.712], [6.733, 5.667, 19.709], [5.91, 2.255, 21.191], [5.675, 6.047, 21.257], [0.858, 0.072, 19.039], [5.055, 5.919, 16.141], [2.722, -0.05, 17.24], [7.727, 2.915, 17.887], [9.196, 0.458, 16.761], [4.605, 2.905, 16.355], [7.291, 4.232, 15.783], [5.476, 4.194, 15.327], [6.458, 7.977, 15.141], [-0.386, 5.097, 18.702], [6.346, 2.358, 14.483], [8.744, 8.86, 14.422], [7.159, 2.441, 19.612], [9.82, 6.63, 11.758]]}, "run_times": ["melt and quench of 2 cells with the learned potential PET-MAD, 64 runs (173 atoms): 2,261 to 5,002 s each on 4 vCPUs (AMD EPYC, Intel Xeon).", "r²SCAN relaxation, 128 runs (173 atoms): 143 to 1,154 s each on 16 vCPUs (AMD EPYC, Intel Xeon).", "HSE06 single point, 4 runs (173 atoms): 465 to 1,065 s each on 16 vCPUs (AMD EPYC, Intel Xeon)."]}